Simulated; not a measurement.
{"formula": "C16H9BCl4F2N2O", "space_group": "P-1", "property": "orbital make-up of the electronic states", "method": {"name": "r²SCAN+rVV10, with Löwdin's projections of the states", "program": "our DFT code", "known_error": "In our tests on 61 crystals, our DFT code and VASP agreed within 0.05 eV on a centre and 1 point on a share nine times in ten, but another choice of orbitals often changes a share by 10 to 60% of itself, and typically moves a centre by 0.1 eV, or by 0.3 for an early metal's d and 0.7 for a metal's p."}, "notes": ["Our DFT code projects the states on free atoms' orbitals, made orthogonal by Löwdin's method, and our own script averages over energy, so counts and shares are approximate.", "A shell's centre is the mean energy of the middle 80% of its filled states, over all its element's atoms, and its marks are the means around their 10% and 90% points. Its count includes its share of the bonds, so a formally empty shell has one too.", "Energies are from the valence-band top, and states are counted down to −12 eV. A shell may have gaps between its marks, so its centre is a mean and needn't be a level. Weight in a distant band can pull a mark far out, and the centre too.", "The shares of the highest filled and the lowest empty state are means over any states that are degenerate with them. Those within 0.3 eV can differ, since a flatter band nearby can outweigh that state.", "The rest of the states lies in shells that aren't named, such as most elements' outer s, or in no orbital, as between the atoms."], "caution": "Some of these results are doubtful; see the notes after them.", "structure": {"cell": {"a": 7.464, "b": 10.969, "c": 11.058, "alpha": 73.46, "beta": 76.34, "gamma": 86.03}, "sites": [["C", "2i", 0.0682, 0.1972, 0.0121], ["C", "2i", 0.0995, 0.0126, 0.2404], ["C", "2i", 0.1202, 0.9181, 0.35], ["C", "2i", 0.1981, 0.0046, 0.1184], ["C", "2i", 0.2137, 0.528, 0.3678], ["C", "2i", 0.2204, 0.3979, 0.4205], ["C", "2i", 0.2344, 0.8125, 0.3416], ["C", "2i", 0.2419, 0.5838, 0.4619], ["C", "2i", 0.2479, 0.3765, 0.5466], ["C", "2i", 0.2515, 0.7123, 0.4575], ["C", "2i", 0.2819, 0.7441, 0.5656], ["C", "2i", 0.3155, 0.9007, 0.1089], ["C", "2i", 0.3247, 0.8628, 0.5766], ["C", "2i", 0.3319, 0.8058, 0.2182], ["C", "2i", 0.3302, 0.7105, 0.7616], ["C", "2i", 0.3547, 0.8412, 0.6999], ["H", "2i", 0.0057, 0.0906, 0.2505], ["H", "2i", 0.0393, 0.9226, 0.4439], ["H", "2i", 0.0735, 0.8364, 0.9469], ["H", "2i", 0.0816, 0.2554, 0.913], ["H", "2i", 0.1072, 0.2534, 0.0693], ["H", "2i", 0.1911, 0.5765, 0.2733], ["H", "2i", 0.3378, 0.9519, 0.5018], ["H", "2i", 0.3945, 0.8968, 0.0146], ["H", "2i", 0.4272, 0.7282, 0.2095], ["B", "2i", 0.252, 0.5073, 0.7078], ["O", "2i", 0.1906, 0.0918, 0.0062], ["N", "2i", 0.2613, 0.4878, 0.5718], ["N", "2i", 0.2878, 0.6519, 0.6805], ["Cl", "2i", 0.201, 0.2811, 0.3501], ["Cl", "2i", 0.2585, 0.234, 0.6546], ["Cl", "2i", 0.3524, 0.6344, 0.9134], ["Cl", "2i", 0.4214, 0.9484, 0.7654], ["F", "2i", 0.0782, 0.4753, 0.7867], ["F", "2i", 0.3861, 0.4362, 0.7638]], "relaxed_in": "r²SCAN+rVV10", "starting_structure": "a measured one from the Crystallography Open Database"}, "values": {"filled_shells": {"C 2p": {"electrons_per_atom": 2.7, "centre_eV": -5.38, "lower_mark_eV": -9.8, "upper_mark_eV": -1.2}, "H 1s": {"electrons_per_atom": 0.7, "centre_eV": -6.13, "lower_mark_eV": -10.2, "upper_mark_eV": -3.2}, "B 2p": {"electrons_per_atom": 1.1, "centre_eV": -7.28, "lower_mark_eV": -10.0, "upper_mark_eV": -5.5}, "O 2p": {"electrons_per_atom": 4.1, "centre_eV": -4.71, "lower_mark_eV": -8.1, "upper_mark_eV": -1.2}, "N 2p": {"electrons_per_atom": 3.5, "centre_eV": -6.12, "lower_mark_eV": -10.4, "upper_mark_eV": -1.6}, "Cl 3p": {"electrons_per_atom": 5.0, "centre_eV": -4.01, "lower_mark_eV": -7.4, "upper_mark_eV": -2.1}, "F 2p": {"electrons_per_atom": 5.5, "centre_eV": -5.04, "lower_mark_eV": -7.7, "upper_mark_eV": -3.4}}, "shares_within_0.3_eV_of_the_valence_band_top_percent": {"C 2p": 74, "Cl 3p": 22, "N 2p": 2, "O 2p": 1, "the rest": 1}, "shares_within_0.3_eV_of_the_conduction_band_bottom_percent": {"C 2p": 81, "N 2p": 8, "Cl 3p": 6, "O 2p": 1, "F 2p": 1, "B 2p": 1, "the rest": 3}, "shares_of_the_highest_filled_state_percent": {"C 2p": 72, "Cl 3p": 23, "N 2p": 3, "the rest": 1}, "shares_of_the_lowest_empty_state_percent": {"C 2p": 82, "N 2p": 7, "Cl 3p": 5, "O 2p": 2, "B 2p": 1, "F 2p": 1, "the rest": 3}}, "ground_state": {"method": "r²SCAN+rVV10", "program": "our DFT code", "energy_above_hull_meV_per_atom": 298, "magnetic_order": "none"}, "notes_on_the_results": {"notes": ["What a shell has below the lowest energy that is counted, as in the 2s bands of N, O and F, is left out, so its count can be short. That limit may run through a band here, so the marks and centres of H 1s, B 2p and N 2p may depend on it.", "The remaining notes are on the crystal's structure and ground state.", "In our tests on crystals of molecules, so narrow a gap in r²SCAN+rVV10 was typically 25 to 40% narrower than HSE06's, which may itself be too narrow."]}, "run_times": {"this_property": ["Our DFT code, r²SCAN+rVV10 single point with density of states (70 atoms, 36 k-points, 288-point k-mesh for the density of states): 8.0 min on 16 vCPUs (Intel Xeon)."]}}